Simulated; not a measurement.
{"formula": "RhSbSe3", "space_group": "Pnma", "property": "spin–orbit splittings at the band edges", "method": {"name": "r²SCAN with spin–orbit coupling", "program": "dft", "known_error": "In our tests on 11 semiconductors with no atom heavier than tellurium, r²SCAN's split-off energies were typically 5% under the measured ones (in Carrier and Wei, arXiv:cond-mat/0403409), while its gaps are usually too narrow, and its spin splittings have had only one test against measurement (Sakano et al., arXiv:1205.3005)."}, "notes": ["The bands, and so the gap, were made self-consistent with spin–orbit coupling, with no atom moved.", "The crystal has an inversion, which with time reversal keeps every level twofold, so no band's spins are split.", "Coordinates of k are in the reciprocal axes of the conventional cell."], "caution": "The crystal's structure or ground state is in some doubt; see the notes after the results.", "structure": {"cell": {"a": 9.211, "b": 3.828, "c": 13.118}, "sites": [["Rh", "4c", 0.1635, 0.25, 0.047], ["Sb", "4c", 0.013, 0.25, 0.666], ["Se", "4c", 0.1752, 0.25, 0.4911], ["Se", "4c", 0.2963, 0.25, 0.2111], ["Se", "4c", 0.4948, 0.25, 0.602]], "relaxed_in": "r²SCAN", "starting_structure": "a calculated one from the Alexandria database"}, "values": {"r²SCAN_gap_without_the_coupling_eV": 0.63, "r²SCAN_gap_with_the_coupling_eV": 0.6, "valence_top_at": "Γ", "conduction_bottom_at": "zone-boundary point k = (0, 0.5, 0.5)", "valence_spin_splitting_meV": 0, "valence_spin_splitting_coefficient_α_eV_Å": 0, "conduction_spin_splitting_meV": 0, "conduction_spin_splitting_coefficient_α_eV_Å": 0}, "ground_state": {"method": "r²SCAN", "program": "dft", "energy_above_hull_meV_per_atom": 24, "magnetic_order": "none"}, "notes_on_the_results": {"notes": ["Without the coupling, neither edge is a threefold level that lies clear of the other bands, so no split-off energy is given.", "The remaining notes are on the crystal's structure and ground state.", "Without spin–orbit coupling, a narrow gap in r²SCAN of a compound of Sb, Te, Hg or Tl can be too wide as well as too narrow."]}, "run_times": {"this_property": ["r²SCAN+SOC single point with band energies (20 atoms, 36 k-points, with a search for the band edges over many further k-points): 32 s on 16 vCPUs (AMD EPYC)."]}}